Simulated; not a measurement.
{"material": "amorphous SiO₂/largely crystalline HfO₂ with an oxide layer of 50% Lu and 50% Pm", "family": "dipole layers between amorphous silica and largely crystalline hafnia", "design": {"dopant": "Lu", "codopant": "Pm", "share": 50}, "added_cations_1e14_per_cm2": {"Lu": 3.63, "Pm": 3.63}, "method": "Learned potentials made this structure. NEP89 quenched the two films, and PET-MAD relaxed them, and then, with every mass set to 25 u, melted the middle of the stack at 5000 K, held it at 3200 K for 4.5 ps, cooled it to 1400 K in 9 ps and then to 100 K, and relaxed it. r²SCAN in our DFT code at 500 eV (PAW, Γ point, dipole correction) then relaxed it for up to 12 steps, towards 0.12 eV/Å. Atoms tagged 0 stayed where the potentials put them, and those tagged 2 moved as one body. The undoped stacks' and crystalline oxides' values were calculated beforehand in our DFT code, with the same PAW files. A threshold shift is the vacuum step of a blank, which is the same stack with a layer of HfO₂, less this stack's. The learned potential is poor for open 4f shells, so it melted La in place of Pm, and only the DFT relaxation tells the two apart. There Pm is trivalent, with its 4f electrons held in the core, so their levels are left out of the gap.", "check_against_measurements": "This method missed its check: for six elements, differences between mean shifts were 0.32 V off, where 0.25 was allowed and predicting no change gives 0.44. That supports a large change's direction, and not its size. The other quantities are unchecked. No measured shift was compared for Lu. No measured shift was compared for Pm.", "limits": "There is no silicon channel, gate metal or fixed charge, and the layer was put at the interface by hand. The potentials have no explicit long-range electrostatics. PET-MAD's energies favour large dipoles more than r²SCAN's do, so it probably exaggerates differences between layers. The slab's free faces can set its gap. The melt's height is fixed by an assumed volume for each oxide, which the added thickness mostly repeats.", "note": "This is one small glass. Its step scatters from glass to glass by 0.6 to 1.2 V, depending on the layer, so only the mean of many is a prediction. A state's shares are as our DFT code divides it among the atoms, and another division would give other shares.", "caution": "Some of these results are doubtful; see the notes after them.", "zero_of_the_shifts": "The blank only adds HfO₂ to HfO₂, which should shift nothing, yet its vacuum step lies 0.26 ± 0.05 V from that of the stack with no layer, for an unknown cause. So the zero of these shifts is unsure by about that much, and those from the blank were mostly more negative than the measured ones.", "threshold_shift_of_all_cells_V": {"mean": -0.48, "standard_error": 0.073, "cells": 127, "mean_from_the_stack_with_no_layer": -0.215}, "r2SCAN": {"vacuum_step_hafnia_less_silica_eV": -0.116, "slab_gap_eV": 3.538, "highest_filled_state_shares": {"Si": 0.0, "O": 0.95, "Hf": 0.05, "Lu": 0.0, "Pm": 0.0}, "lowest_empty_state_shares": {"Si": 0.03, "O": 0.46, "Hf": 0.04, "Lu": 0.02, "Pm": 0.45}, "threshold_shift_V": -1.668, "largest_force_left_eV_per_angstrom": 0.094, "dopants": {"Lu": {"effective_coordination_number": 5.82, "oxygen_bond_angstrom": 2.223, "share_of_its_oxygens_on_Si": 0.3, "share_of_its_oxygens_on_Hf": 0.78}, "Pm": {"effective_coordination_number": 4.56, "oxygen_bond_angstrom": 2.346, "share_of_its_oxygens_on_Si": 0.42, "share_of_its_oxygens_on_Hf": 0.68}}, "Si_O_Si_bridges": 40, "oxygens_on_one_Si": 16, "O_O_bonds": 0}, "structure_from_the_learned_potentials": {"cell_angstrom": [10.5, 10.5, 30.0], "elements": "Si Si Si O O Si O Si O O O O O Si O Si O Si O O O Si O O Si O O O O O Si Si Si O Si Si O Si O O O O Si O Si O O O O O Si Si O O O Si Si O O O Si O O Si O O O O O O O O O O Hf O Hf Hf Hf O O Hf O O O O O O Hf Hf O Hf Hf O O Hf Hf O O Hf Hf Hf O O O Hf O Hf O Hf Hf O O O O O Hf O O Hf O O O O O O O O O O Hf O O O O O Hf O O Hf O O O Hf Lu Lu Pm O O Lu O O O O O Pm O Lu Pm O O O O Pm", "tags": "01111111100001010101110111110010001100111110011111000000000100001001011121112222112112211221212212122121211122121112112211112121121122212122222111111111111111111111", "positions_angstrom": [[6.223, 4.49, 6.859], [5.922, 4.264, 9.909], [8.338, 2.653, 10.671], [2.376, 4.846, 11.823], [4.93, 6.215, 13.279], [1.329, 5.77, 10.932], [1.074, 4.952, 9.563], [9.448, 7.326, 11.918], [8.176, 7.342, 10.897], [4.187, 0.811, 6.208], [7.568, 8.087, 6.31], [6.368, 3.982, 8.386], [7.666, 4.291, 6.111], [5.273, 7.757, 12.97], [9.73, 7.758, 7.791], [3.061, 0.736, 11.717], [4.166, 2.169, 8.402], [6.324, 10.265, 16.981], [9.373, 4.705, 8.045], [8.638, 1.95, 12.1], [4.887, 9.515, 16.507], [2.731, 2.261, 15.505], [4.89, 8.663, 6.663], [4.264, 1.777, 15.314], [7.667, 0.654, 12.526], [6.203, 5.781, 10.246], [8.732, 10.309, 13.347], [7.164, 10.491, 11.124], [3.679, 10.112, 8.502], [10.27, 10.38, 7.518], [7.511, 0.189, 9.553], [9.988, 9.17, 8.532], [6.169, 7.696, 7.119], [6.127, 0.39, 8.684], [6.639, 7.315, 10.288], [3.449, 3.567, 11.545], [9.416, 6.224, 5.761], [9.2, 7.764, 6.256], [9.635, 3.557, 10.418], [10.4, 6.004, 11.666], [3.983, 8.642, 13.43], [2.14, 9.949, 11.285], [1.346, 8.704, 10.663], [8.571, 9.499, 9.209], [10.389, 3.931, 9.058], [5.645, 8.002, 11.369], [8.312, 1.601, 9.444], [6.91, 3.37, 10.842], [10.489, 8.578, 11.57], [10.134, 9.632, 15.531], [9.216, 4.729, 6.415], [3.746, 9.859, 6.882], [6.428, 7.874, 8.742], [5.076, 3.48, 6.253], [2.205, 9.547, 6.341], [0.645, 10.102, 6.185], [0.906, 2.618, 6.516], [0.977, 9.071, 9.152], [0.717, 1.18, 5.713], [2.48, 2.253, 11.373], [3.995, 2.358, 6.782], [5.842, 6.102, 6.82], [2.51, 2.918, 6.39], [4.596, 0.791, 9.164], [4.4, 0.754, 10.76], [0.59, 2.769, 8.136], [10.373, 3.712, 5.839], [2.049, 7.232, 10.748], [10.183, 8.895, 5.49], [6.461, 8.482, 13.838], [4.321, 3.614, 12.886], [4.38, 3.923, 10.276], [9.725, 4.657, 22.688], [7.766, 8.339, 20.289], [2.691, 6.382, 20.045], [1.946, 6.589, 14.179], [0.976, 0.522, 22.981], [6.225, 8.431, 24.078], [2.721, 3.184, 24.08], [6.225, 9.905, 22.688], [8.957, 5.347, 18.199], [9.712, 5.435, 20.168], [6.225, 1.932, 22.495], [7.091, 10.367, 15.559], [0.862, 0.231, 20.821], [4.473, 1.888, 24.453], [0.975, 1.893, 24.453], [4.686, 8.847, 19.619], [6.005, 7.483, 20.328], [9.725, 3.186, 24.08], [2.726, 9.907, 22.694], [8.376, 7.75, 18.232], [6.222, 3.183, 24.08], [4.287, 0.633, 20.898], [0.975, 7.141, 24.454], [9.728, 8.435, 24.082], [8.354, 8.88, 14.768], [2.725, 1.935, 22.494], [6.616, 6.589, 18.642], [4.475, 0.521, 22.98], [4.473, 5.769, 22.973], [7.068, 4.485, 18.742], [6.228, 7.181, 22.491], [4.502, 6.079, 20.817], [7.971, 1.888, 24.451], [0.673, 10.262, 17.179], [7.891, 2.848, 19.524], [0.857, 3.425, 17.87], [7.976, 7.138, 24.447], [0.974, 5.774, 22.977], [2.734, 10.083, 20.335], [0.971, 4.335, 24.506], [2.188, 4.855, 18.682], [8.288, 0.371, 20.849], [6.023, 1.181, 17.627], [4.473, 4.329, 24.501], [3.287, 5.208, 13.954], [1.497, 1.174, 15.62], [9.731, 1.937, 22.496], [2.726, 8.433, 24.08], [2.126, 3.385, 14.441], [2.042, 8.795, 16.463], [7.832, 5.505, 20.789], [5.154, 3.911, 18.817], [7.973, 4.33, 24.502], [9.829, 9.458, 18.403], [9.727, 9.907, 22.693], [3.739, 6.688, 18.06], [2.151, 8.237, 19.704], [6.224, 4.654, 22.688], [3.905, 4.7, 17.576], [8.45, 7.367, 16.223], [4.476, 7.136, 24.446], [2.724, 7.184, 22.493], [9.736, 7.187, 22.494], [0.208, 1.568, 18.128], [7.974, 5.769, 22.975], [1.041, 5.8, 20.953], [2.722, 4.657, 22.691], [7.975, 0.519, 22.98], [4.477, 9.578, 24.505], [7.974, 9.579, 24.506], [0.977, 9.583, 24.51], [3.56, 8.677, 17.774], [4.996, 10.36, 14.351], [9.734, 9.034, 20.616], [1.648, 8.764, 14.153], [6.982, 4.28, 16.724], [9.138, 7.454, 13.48], [8.733, 5.189, 16.004], [10.44, 3.913, 16.21], [2.704, 3.035, 17.001], [2.561, 10.437, 18.389], [0.056, 3.672, 19.702], [6.375, 1.197, 13.319], [6.102, 3.248, 14.685], [8.451, 3.766, 14.38], [9.711, 1.797, 20.165], [6.284, 1.103, 19.876], [7.107, 9.315, 17.984], [3.205, 0.569, 13.278], [9.96, 7.244, 19.446], [4.312, 4.796, 15.616], [10.294, 2.568, 14.242]]}, "structure_after_r2SCAN": {"cell_angstrom": [10.5, 10.5, 30.0], "elements": "Si Si Si O O Si O Si O O O O O Si O Si O Si O O O Si O O Si O O O O O Si Si Si O Si Si O Si O O O O Si O Si O O O O O Si Si O O O Si Si O O O Si O O Si O O O O O O O O O O Hf O Hf Hf Hf O O Hf O O O O O O Hf Hf O Hf Hf O O Hf Hf O O Hf Hf Hf O O O Hf O Hf O Hf Hf O O O O O Hf O O Hf O O O O O O O O O O Hf O O O O O Hf O O Hf O O O Hf Lu Lu Pm O O Lu O O O O O Pm O Lu Pm O O O O Pm", "tags": "01111111100001010101110111110010001100111110011111000000000100001001011121112222112112211221212212122121211122121112112211112121121122212122222111111111111111111111", "positions_angstrom": [[6.223, 4.49, 6.859], [5.936, 4.267, 9.914], [8.35, 2.646, 10.679], [2.36, 4.852, 11.787], [4.839, 6.234, 13.268], [1.317, 5.786, 10.908], [1.068, 4.967, 9.536], [9.435, 7.348, 11.909], [8.168, 7.382, 10.884], [4.187, 0.811, 6.208], [7.568, 8.087, 6.31], [6.368, 3.982, 8.386], [7.666, 4.291, 6.111], [5.19, 7.774, 12.953], [9.73, 7.758, 7.791], [3.054, 0.753, 11.698], [4.166, 2.169, 8.402], [6.23, 10.226, 17.009], [9.373, 4.705, 8.045], [8.645, 1.957, 12.115], [4.795, 9.495, 16.488], [2.618, 2.249, 15.44], [4.89, 8.663, 6.663], [4.165, 1.781, 15.296], [7.634, 0.694, 12.555], [6.236, 5.778, 10.252], [8.679, 10.338, 13.387], [7.162, 10.519, 11.138], [3.679, 10.112, 8.502], [10.27, 10.38, 7.518], [7.512, 0.195, 9.565], [9.988, 9.17, 8.532], [6.169, 7.696, 7.119], [6.127, 0.39, 8.684], [6.626, 7.323, 10.296], [3.445, 3.581, 11.531], [9.416, 6.224, 5.761], [9.2, 7.764, 6.256], [9.642, 3.554, 10.417], [10.381, 6.026, 11.627], [3.897, 8.661, 13.411], [2.128, 9.985, 11.242], [1.348, 8.716, 10.668], [8.571, 9.499, 9.209], [10.389, 3.931, 9.058], [5.597, 7.993, 11.35], [8.328, 1.598, 9.447], [6.919, 3.359, 10.831], [10.502, 8.592, 11.593], [10.1, 9.557, 15.467], [9.216, 4.729, 6.415], [3.746, 9.859, 6.882], [6.428, 7.874, 8.742], [5.076, 3.48, 6.253], [2.205, 9.547, 6.341], [0.645, 10.102, 6.185], [0.906, 2.618, 6.516], [0.977, 9.071, 9.152], [0.717, 1.18, 5.713], [2.493, 2.266, 11.317], [3.995, 2.358, 6.782], [5.842, 6.102, 6.82], [2.51, 2.918, 6.39], [4.596, 0.791, 9.164], [4.409, 0.748, 10.759], [0.59, 2.769, 8.136], [10.373, 3.712, 5.839], [2.045, 7.241, 10.721], [10.183, 8.895, 5.49], [6.382, 8.498, 13.812], [4.295, 3.624, 12.884], [4.39, 3.943, 10.271], [9.571, 4.643, 22.629], [7.641, 8.29, 20.259], [2.547, 6.35, 19.995], [1.854, 6.58, 14.127], [0.822, 0.508, 22.922], [6.071, 8.416, 24.019], [2.567, 3.17, 24.022], [6.071, 9.89, 22.63], [8.804, 5.301, 18.158], [9.569, 5.383, 20.14], [6.07, 1.918, 22.437], [7.027, 10.338, 15.597], [0.714, 0.211, 20.762], [4.319, 1.873, 24.394], [0.821, 1.878, 24.395], [4.541, 8.826, 19.575], [5.869, 7.47, 20.29], [9.57, 3.172, 24.022], [2.572, 9.893, 22.636], [8.239, 7.679, 18.205], [6.068, 3.168, 24.021], [4.16, 0.61, 20.832], [0.821, 7.126, 24.395], [9.574, 8.421, 24.024], [8.282, 8.861, 14.768], [2.571, 1.92, 22.436], [6.461, 6.556, 18.605], [4.32, 0.506, 22.921], [4.318, 5.754, 22.915], [6.903, 4.467, 18.72], [6.074, 7.166, 22.432], [4.356, 6.068, 20.764], [7.816, 1.873, 24.393], [0.566, 10.218, 17.152], [7.73, 2.846, 19.521], [0.732, 3.398, 17.836], [7.822, 7.123, 24.388], [0.82, 5.759, 22.919], [2.6, 10.065, 20.288], [0.817, 4.32, 24.448], [2.046, 4.824, 18.624], [8.099, 0.352, 20.781], [5.91, 1.123, 17.684], [4.319, 4.314, 24.443], [3.201, 5.213, 13.93], [1.379, 1.157, 15.533], [9.577, 1.922, 22.438], [2.571, 8.418, 24.022], [2.004, 3.365, 14.366], [1.97, 8.769, 16.4], [7.677, 5.488, 20.731], [4.996, 3.878, 18.813], [7.819, 4.316, 24.444], [9.721, 9.411, 18.351], [9.573, 9.893, 22.635], [3.608, 6.651, 18.002], [2.022, 8.21, 19.671], [6.07, 4.64, 22.63], [3.774, 4.66, 17.544], [8.327, 7.337, 16.183], [4.322, 7.121, 24.388], [2.569, 7.17, 22.435], [9.581, 7.172, 22.436], [0.093, 1.529, 18.058], [7.819, 5.755, 22.917], [0.901, 5.763, 20.894], [2.568, 4.642, 22.633], [7.82, 0.504, 22.922], [4.323, 9.563, 24.446], [7.819, 9.565, 24.447], [0.823, 9.568, 24.452], [3.466, 8.642, 17.741], [4.937, 10.364, 14.362], [9.594, 8.991, 20.574], [1.593, 8.735, 14.192], [6.795, 4.261, 16.684], [9.086, 7.461, 13.457], [8.575, 5.142, 15.976], [10.304, 3.866, 16.17], [2.565, 3.008, 16.94], [2.422, 10.395, 18.336], [-0.085, 3.622, 19.653], [6.34, 1.235, 13.347], [5.964, 3.244, 14.69], [8.268, 3.692, 14.394], [9.565, 1.748, 20.103], [6.147, 1.182, 19.902], [6.985, 9.229, 17.981], [3.16, 0.588, 13.258], [9.822, 7.187, 19.414], [4.2, 4.754, 15.58], [10.184, 2.551, 14.3]]}, "notes_on_the_results": {"known_limit": "Where our DFT code holds a lanthanide's 4f shell in the core, it uses pslibrary's PAW files with an added f projector. That projector was set by agreement with VASP, so a repeat in VASP isn't wholly independent. "}, "run_times": ["melt and quench of 2 cells with the learned potential PET-MAD, 64 runs (164 atoms): 2,799 to 5,466 s each on 4 vCPUs (AMD EPYC, Intel Xeon).", "r²SCAN relaxation in our DFT code, 128 runs (164 atoms): 192 to 1,588 s each on 16 vCPUs (AMD EPYC, Intel Xeon).", "HSE06 single point in our DFT code, 4 runs (164 atoms): 889 to 1,066 s each on 16 vCPUs (Intel Xeon)."]}